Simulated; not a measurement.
{"formula": "Co2MnS4", "space_group": "P4_122", "property": "electric field gradients and quadrupole couplings", "method": {"name": "r²SCAN", "program": "dft", "known_error": "In our tests on 74 crystals, none a known magnet or with a U, 83 quadrupole couplings lay typically 10% from the measured ones, but small ones can be far off, and in four salts with nearly degenerate d orbitals Fe's Mössbauer splittings were mostly 1.6 to 3 times too large."}, "notes": ["The gradients are for atoms at rest. Vzz is the tensor's principal value of largest size. A coupling is the size of eQVzz/h, for the isotope's tabulated quadrupole moment Q (Stone, IAEA, INDC(NDS)-0833, 2021). A site's number counts its element's sites in the structure's order.", "The gradients are those of the magnetic state, whose order, uneven filling of the orbitals or slight distortion can give a site a gradient or an asymmetry that the structure's symmetry forbids. Where it makes a site's atoms differ, the largest is given. An NQR line leaves out the hyperfine field of that order, which would split it.", "The remaining notes are on the crystal's structure and ground state.", "Without a U, r²SCAN can turn an insulating sulfide or selenide with moments into a metal, as r²SCAN did GaV₄S₈ in our tests, though most such metals had no gap in HSE06 either.", "r²SCAN can give a metal moments that are too large, or that the real one lacks, and can choose the wrong order."], "caution": "Some of these results are doubtful; see the notes after them.", "values": {"sites": {"Co1": {"Vzz_1e21_V_per_m2": -1.87, "asymmetry": 0.03, "Vzz_axis": "at 55° to its shortest bond (to S)", "isotope": "59Co", "quadrupole_coupling_size_MHz": 18.9, "highest_NQR_line_MHz": 4.06}, "Co2": {"Vzz_1e21_V_per_m2": 1.26, "asymmetry": 0.95, "Vzz_axis": "at 36° to its shortest bond (to S)", "isotope": "59Co", "quadrupole_coupling_size_MHz": 12.8, "highest_NQR_line_MHz": 2.47}, "Mn": {"Vzz_1e21_V_per_m2": -0.52, "asymmetry": 0.64, "isotope": "55Mn", "quadrupole_coupling_size_MHz": 4.11, "highest_NQR_line_MHz": 1.16}, "S1": {"Vzz_1e21_V_per_m2": -2.06, "asymmetry": 0.51, "isotope": "33S", "quadrupole_coupling_size_MHz": 3.46, "highest_NQR_line_MHz": 1.81}, "S2": {"Vzz_1e21_V_per_m2": 1.62, "asymmetry": 0.44, "isotope": "33S", "quadrupole_coupling_size_MHz": 2.71, "highest_NQR_line_MHz": 1.4}}}, "structure": {"cell": {"a": 6.822, "c": 9.607}, "sites": [["Co", "4a", 0, 0.2477, 0], ["Co", "4c", 0.2451, 0.2451, 0.375], ["Mn", "4b", 0.5, 0.2455, 0], ["S", "8d", 0.0161, 0.2379, 0.7635], ["S", "8d", 0.2403, 0.483, 0.9971]], "relaxed_in": "r²SCAN", "starting_structure": "a calculated one from the Open Quantum Materials Database"}, "ground_state": {"method": "r²SCAN", "program": "dft", "energy_above_hull_meV_per_atom": 30, "magnetic_order": "ferrimagnetic"}, "notes_on_the_results": {"notes": ["By Löwdin's projections, Co1's d orbitals hold 7.75 electrons, and dxy + dx²−y² − (dxz + dyz)/2 − dz² is −0.06, with z along the axis of Vzz; Co2's d orbitals hold 7.60 electrons, and dxy + dx²−y² − (dxz + dyz)/2 − dz² is +0.04, with z along the axis of Vzz. These counts move charge from anions to cations, so they compare only between sites with like neighbours, and to about 0.03 electron. A positive imbalance makes Vzz more positive, but uneven p orbitals, which aren't counted, often outweigh it.", "At Mn, S1 and S2, a coarser mesh of k-points may change the gradient by up to a quarter, or by 0.04 × 10²¹ V/m² where it is small.", "Where the asymmetry is near 1, Vzz's sign and axis say little.", "The remaining notes are on the crystal's structure and ground state.", "Another structure of this formula, one built by analogy with a form of NiCo₂S₄, in space group Fd-3m, lies 18 meV per atom below the crystal."]}, "run_times": {"this_property": ["r²SCAN single point with electric field gradients, 2 runs (28 atoms, spin-polarised): 1.7 min (108 k-points) and 2.4 min (216 k-points) on 16 vCPUs (AMD EPYC).", "r²SCAN single point (28 atoms, 192 k-points, spin-polarised): 2.9 min on 16 vCPUs (AMD EPYC).", "Together these used 1.8 vCPU-hours."]}}